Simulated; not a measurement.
{"formula": "Ba2CaF6", "space_group": "Immm", "property": "point defect", "of": {"defect": "Li on Ca's site"}, "method": {"name": "HSE06 supercell at one k-point, with the atoms held where r²SCAN left them after a search in PBEsol, and corrected for its size", "program": "VASP 6.6.1, with our DFT code for the band gap and the permittivities, and pydefect 0.10.1 for the correction", "known_error": "Only two deep acceptors' levels were checked, which were 0.06 and 0.13 eV deeper than measured; it binds localised holes less deeply than our study in r²SCAN, by up to 2 eV in the widest gaps."}, "notes": ["Charges from +1 to −1 were calculated, in a supercell of 72 atoms whose images lie 10.3 Å apart. There, at one mean-value k-point, away from Γ, VASP relaxed twelve defect structures with PBEsol, and then, with r²SCAN, the best at each charge that the defect held. A relaxation stops, often at its first step in the second functional, once it is predicted to gain under 4 meV more in the first or 8 meV in the second, and that gain is counted. One that runs out of steps may have up to 50 meV left. The size correction (after Kumagai and Oba) uses a static permittivity of 7.6 to 11.1 by axis.", "Each charge's spin was chosen at a k-point that splits degenerate levels, and in PBEsol unless another came close there, so a higher one may be the true one. Only the nearest neighbours are listed, so longer bonds may be left out.", "The remaining notes are on the crystal's structure and ground state.", "The gap of a halide in r²SCAN is typically 25 to 35% too narrow, by our tests."], "caution": "Some of these results are doubtful; see the notes after them.", "structure": {"cell": {"a": 4.219, "b": 5.993, "c": 12.493}, "sites": [["Ba", "4i", 0, 0, 0.3368], ["Ca", "2a", 0, 0, 0], ["F", "4h", 0, 0.278, 0.5], ["F", "8l", 0, 0.2347, 0.1536]], "relaxed_in": "r²SCAN", "starting_structure": "a calculated one from the Alexandria database"}, "values": {"host_band_gap_eV": 8.66, "stable_charges": [1, 0, -1], "further_charges_may_be_stable": true, "transition_levels": [{"charges": "+1/0", "above_valence_band_eV": 0.86, "below_conduction_band_eV": 7.8}, {"charges": "0/-1", "above_valence_band_eV": 1.44, "below_conduction_band_eV": 7.22}]}, "ground_state": {"method": "r²SCAN", "program": "our DFT code", "energy_above_hull_meV_per_atom": 43, "magnetic_order": "none"}, "notes_on_the_results": {"notes": ["VASP then ran HSE06 on three of the defect's structures and on the perfect cell, with the atoms held. Those are the states that were stable in r²SCAN or might become so, and the hybrid hasn't tested any other charge. The valence-band top is the perfect cell's highest level, moved by r²SCAN's step from its k-point to the true top, and the gap of 8.7 eV is HSE06's by our DFT code.", "As the Fermi level rises through the gap, the defect's charge goes from +1 to 0, then −1. (+1/0) lies 0.86 eV above the valence-band top and 7.80 eV below the conduction-band bottom. (0/−1) lies 1.44 eV above the valence-band top and 7.22 eV below the conduction-band bottom.", "Counting from the valence-band top, the study from r²SCAN's energies, in the same gap, has (0/−1) at 2.67 eV. That study's energy at a charge of 0 isn't plain r²SCAN's, whose self-interaction tends to spread a carrier. The trapped hole's energy is taken from its orbital, as calculated in the same structure without that carrier.", "At a charge of −1, it has 4 F at 1.97 to 2.06 Å, where Ca had 8 F at 2.38 to 2.49 Å (of which 4 F are now 3.28 to 3.74 Å away), and lies 1.1 Å off the site. At a charge of 0, with one unpaired electron and 98% of the atoms' spin on two F, it has 4 F at 1.98 to 2.07 Å, where Ca had 8 F at 2.38 to 2.49 Å (of which 4 F are now 3.25 to 3.31 Å away), and lies 1.0 Å off the site. At a charge of +1, with two unpaired electrons and 98% of the atoms' spin on four F, it has 8 F at 2.11 to 2.53 Å, where Ca had 8 F at 2.38 to 2.49 Å.", "With self-interaction taken out, the study in r²SCAN traps a hole 2.67 eV from the valence-band top, at a charge of 0. Methods can differ by half an eV or more on such a carrier, even on one structure.", "No starting structure put a second hole into the first one's distortion, so a state with two may lie lower than any here, which would deepen its level or add one.", "In the study in r²SCAN, the last hole at a charge of +1 is bound hardly more deeply, if at all, than one that traps itself in the perfect crystal, which gains 2.13 eV with its self-interaction avoided. So it may belong or pass to the host, and that charge may not be stable. HSE06 often makes so wide a gap too narrow, by a few tenths of an eV or, in the widest, by over 2 eV, so levels may lie further from one edge or both than is given, and one just inside the true gap may be missed."]}, "run_times": {"this_property": ["Our DFT code, r²SCAN single point (9 atoms, 64 k-points): 6 s on 4 vCPUs (Intel Xeon).", "Our DFT code, HSE06 single point with band energies (9 atoms, 48 k-points, bands at 5 k-points): 29 s on 16 vCPUs (AMD EPYC).", "Our DFT code, r²SCAN single point with band energies (9 atoms, 135 k-points, bands at 4 k-points): 9 s on 4 vCPUs (Intel Xeon).", "Our DFT code, r²SCAN DFPT Γ-point phonons, permittivity and Born charges with their ground state (9 atoms, 64 k-points, further k-points of its own for the field's response): 17 s on 16 vCPUs (AMD EPYC).", "pydefect, finite-size charge corrections, 22 runs: 2 to 3 s each on 4 vCPUs, summing to 46 s.", "Its runs, timed or not, include those on the perfect crystal, and the semilocal search for the defect's structures."]}}